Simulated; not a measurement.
{"formula": "Sr4BiS2", "space_group": "Cmcm", "property": "electric field gradients and quadrupole couplings", "method": {"name": "r²SCAN+rVV10", "program": "dft", "known_error": "In our tests on 74 crystals, none a known magnet or with a U, 83 quadrupole couplings lay typically 10% from the measured ones, but small ones can be far off, and in four salts with nearly degenerate d orbitals Fe's Mössbauer splittings were mostly 1.6 to 3 times too large."}, "notes": ["The gradients are for atoms at rest. Vzz is the tensor's principal value of largest size. A coupling is the size of eQVzz/h, for the isotope's tabulated quadrupole moment Q (Stone, IAEA, INDC(NDS)-0833, 2021, and for Bi arXiv:2503.19488). A site's number counts its element's sites in the structure's order. The gradients are calculated with harder PAW data than usual, which can change the gradients at elements other than Bi by about a tenth.", "Spin–orbit coupling is left out, which can move the gradients at and beside Bi. In our tests it moved some heavy elements' by next to nothing, and Bi's in Bi₂Se₃ by over half.", "The gradients are those of the magnetic state, whose order, uneven filling of the orbitals or slight distortion can give a site a gradient or an asymmetry that the structure's symmetry forbids. Where it makes a site's atoms differ, the largest is given. An NQR line leaves out the hyperfine field of that order, which would split it.", "The remaining notes are on the crystal's structure and ground state.", "Without spin–orbit coupling, the gap in r²SCAN+rVV10 of a compound of Pb, Bi or Po can be far wider than the real one, as it is in PbTe and Bi₂Te₃.", "r²SCAN+rVV10 can choose the wrong magnetic order, or give one to a crystal that really has none."], "caution": "The crystal's structure or ground state is in some doubt; see the notes after the results.", "structure": {"cell": {"a": 4.479, "b": 14.139, "c": 14.53}, "sites": [["Sr", "4a", 0, 0, 0], ["Sr", "4c", 0, 0.4372, 0.25], ["Sr", "8f", 0, 0.2665, 0.6197], ["Bi", "4c", 0, 0.1121, 0.25], ["S", "8f", 0, 0.3671, 0.0554]], "relaxed_in": "r²SCAN+rVV10", "starting_structure": "a calculated one from the Alexandria database"}, "values": {"sites": {"Sr1": {"Vzz_1e21_V_per_m2": 6.79, "asymmetry": 0.44, "isotope": "87Sr", "quadrupole_coupling_size_MHz": 50.0, "highest_NQR_line_MHz": 8.21}, "Sr2": {"Vzz_1e21_V_per_m2": 1.52, "asymmetry": 0.08, "isotope": "87Sr", "quadrupole_coupling_size_MHz": 11.2, "highest_NQR_line_MHz": 1.87}, "Sr3": {"Vzz_1e21_V_per_m2": -1.5, "asymmetry": 0.62, "isotope": "87Sr", "quadrupole_coupling_size_MHz": 11.1, "highest_NQR_line_MHz": 1.79}, "Bi": {"Vzz_1e21_V_per_m2": -36.5, "asymmetry": 0.46, "Vzz_axis": "along a", "isotope": "209Bi", "quadrupole_coupling_size_MHz": 373, "highest_NQR_line_MHz": 61.0}, "S": {"Vzz_1e21_V_per_m2": 1.39, "asymmetry": 0.4, "isotope": "33S", "quadrupole_coupling_size_MHz": 2.33, "highest_NQR_line_MHz": 1.2}}}, "ground_state": {"method": "r²SCAN+rVV10", "program": "dft", "energy_above_hull_meV_per_atom": 68, "magnetic_order": "antiferromagnetic"}, "notes_on_the_results": {"notes": ["By Löwdin's projections, Bi's p orbital along the axis of Vzz holds 1.38 electrons, and the two across it 1.30 each on average. These counts move charge from anions to cations, so they compare only between sites with like neighbours, and to about 0.03 electron. In our tests an imbalance of under 0.2 electron followed the gradient poorly.", "The remaining notes are on the crystal's structure and ground state.", "The ground state's band edges weren't searched for again with spin–orbit coupling, so its gap with that may be too wide."]}, "run_times": {"this_property": ["r²SCAN+rVV10 single point with electric field gradients (28 atoms, 96 k-points, spin-polarised, 800 eV cutoff): 3.7 min on 16 vCPUs (AMD EPYC).", "r²SCAN+rVV10 single point (28 atoms, 96 k-points, spin-polarised): 2.2 min on 16 vCPUs (Intel Xeon).", "Together these used 95 vCPU-minutes."]}}